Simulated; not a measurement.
{"formula": "TmAu2In", "space_group": "Fm-3m", "property": "orbital make-up of the electronic states", "method": {"name": "r²SCAN, with Löwdin's projections of the states", "program": "our DFT code", "known_error": "In our tests on 61 crystals, our DFT code and VASP agreed within 0.05 eV on a centre and 1 point on a share nine times in ten, but another choice of orbitals often changes a share by 10 to 60% of itself, and typically moves a centre by 0.1 eV, or by 0.3 for an early metal's d and 0.7 for a metal's p."}, "notes": ["Our DFT code projects the states on free atoms' orbitals, made orthogonal by Löwdin's method, and our own script averages over energy, so counts and shares are approximate.", "A shell's centre is the mean energy of the middle 80% of its filled states, over all its element's atoms, and its marks are the means around their 10% and 90% points. Its count includes its share of the bonds, so a formally empty shell has one too.", "Energies are from the Fermi level, and states are counted down to −12 eV, or −17 for Tm 5d, In 5s and In 5p. A shell may have gaps between its marks, so its centre is a mean and needn't be a level. Weight in a distant band can pull a mark far out, and the centre too.", "Densities of states are of both spins, and are converged to about 5%, except beside narrow peaks and in dips. Those at the Fermi level are averaged over about 0.1 eV, so beside a steep edge they take in its tail.", "The rest of the states lies in shells that aren't named, such as most elements' outer s, or in no orbital, as between the atoms. Most metals' empty p shells aren't projected on, so their neighbours' counts and shares take in part of that weight.", "The d shell of Tm is wide enough to take in part of the neighbours' states, so its weight in the filled states and at the Fermi level can be too high.", "These states are calculated without spin–orbit coupling, which would split Au 5d and In 5p.", "The remaining notes are on the crystal's structure and ground state.", "Tm is calculated as trivalent, with its 4f electrons held in the core, so their moment and levels are left out. Its PAW file is pslibrary's, regenerated with an added f projector that was set by agreement with VASP.", "The ground state's values with spin–orbit coupling are our DFT code's without it, plus the changes that VASP finds in r²SCAN, since our DFT code can't add it with our PAW files that hold 4f electrons in the core."], "values": {"filled_shells": {"Tm 5d": {"electrons_per_atom": 2.3, "centre_eV": -3.13, "lower_mark_eV": -6.6, "upper_mark_eV": -0.3}, "Au 5d": {"electrons_per_atom": 9.6, "centre_eV": -4.99, "lower_mark_eV": -5.9, "upper_mark_eV": -3.8}, "In 5s": {"electrons_per_atom": 1.2, "centre_eV": -6.1, "lower_mark_eV": -8.5, "upper_mark_eV": -1.6}, "In 5p": {"electrons_per_atom": 2.5, "centre_eV": -3.31, "lower_mark_eV": -6.6, "upper_mark_eV": -0.5}}, "states_at_the_fermi_level_per_eV_per_atom": 0.39, "mean_states_per_eV_per_atom_in_ranges_from_the_fermi_level": {"−1.5 to 0 eV": 0.4, "−0.3 to 0 eV": 0.45, "0 to 0.3 eV": 0.32, "0 to 1.5 eV": 0.32}, "shares_at_the_fermi_level_percent": {"Tm 5d": 43, "In 5p": 29, "Au 5d": 11, "In 5s": 3, "the rest": 14}, "states_at_the_fermi_level_per_eV_per_atom_of_its_element": {"Tm 5d": 0.67, "Au 5d": 0.087, "In 5s": 0.039, "In 5p": 0.45}}, "structure": {"cell": {"a": 6.879}, "sites": [["Tm", "4a", 0, 0, 0], ["Au", "8c", 0.25, 0.25, 0.25], ["In", "4b", 0.5, 0.5, 0.5]], "relaxed_in": "r²SCAN", "starting_structure": "a measured one from the Crystallography Open Database"}, "ground_state": {"method": "r²SCAN", "program": "our DFT code", "energy_above_hull_meV_per_atom": 0, "magnetic_order_without_4f_moments": "none"}, "notes_on_the_results": {"notes": ["Within 1.5 eV of the Fermi level the density of states, per eV and atom and averaged over about 0.1 eV, is highest (0.53) at +1.30 eV. Within 1.5 eV of the Fermi level it is lowest (0.23) at +0.65 eV."]}, "run_times": {"this_property": ["Our DFT code, r²SCAN single point with density of states (4 atoms, 9×9×9 k-mesh, 17×17×17 k-mesh for the density of states): 13 s on 4 vCPUs (AMD EPYC)."]}}